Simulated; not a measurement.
{"formula": "Hf2NbFe8Al", "space_group": "R3m", "property": "Bader charges", "method": {"name": "r²SCAN, with Bader's analysis of the density", "program": "our DFT code", "known_error": "In our tests on over 100 crystals, our DFT code's and VASP's mean charges of an element differed by 0.01 e in the median, and by about 0.3 e at most, in perchlorates, where our DFT code's match a calculation with all the electrons."}, "notes": ["A Bader charge is not an oxidation state: in a salt it's usually smaller, and in an alloy it also counts how the atoms share the space.", "Our own script averages the atoms' charges, and gives any maximum of the density on a bond between two like atoms of a non-metal or metalloid to those atoms.", "Electrons between the atoms, as in an electride, count as an atom's unless the density has a maximum there.", "The values leave out spin–orbit coupling.", "The remaining notes are on the crystal's structure and ground state.", "r²SCAN puts the magnetic metals Cr, Fe and Co too low in energy beside many of their compounds, so one that has been made can seem unstable, most of all where that element is among its competing phases.", "r²SCAN can give a metal moments that are too large, or that the real one lacks, and can choose the wrong order."], "values": {"mean_charges_e": {"Hf": 1.39, "Nb": 0.82, "Fe": -0.55, "Al": 0.78}, "mean_basin_volumes_Å3": {"Hf": 13.8, "Nb": 15.4, "Fe": 13.8, "Al": 11.7}}, "structure": {"cell": {"a": 4.887, "c": 23.946}, "sites": [["Hf", "3a", 0, 0, 0], ["Hf", "3a", 0, 0, 0.1279], ["Nb", "3a", 0, 0, 0.5063], ["Fe", "3a", 0, 0, 0.3143], ["Fe", "3a", 0, 0, 0.815], ["Fe", "9b", 0.167, 0.833, 0.3979], ["Fe", "9b", 0.1672, 0.8328, 0.8985], ["Al", "3a", 0, 0, 0.6279]], "relaxed_in": "r²SCAN", "starting_structure": "a calculated one, made by putting other elements into a structure from the Materials Project or the Crystallography Open Database and relaxing it with the learned potential PET-OMat"}, "ground_state": {"method": "r²SCAN", "program": "our DFT code", "energy_above_hull_meV_per_atom": 31, "magnetic_order": "ferrimagnetic"}, "run_times": {"this_property": ["Our DFT code, r²SCAN single point with Bader charges (12 atoms, 500 k-points, spin-polarised): 55 s on 16 vCPUs (AMD EPYC)."]}}